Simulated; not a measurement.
{"material": "LuPtSn", "space_group": "P-62m (189)", "method": "Plane-wave PAW DFT in our DFT code, on a perfect, fully ordered crystal, which may really be disordered, or stable only at another pressure or temperature. The main method, r²SCAN, relaxed it at 0 K within its space group, and searched its primitive cell for a lower electronic or magnetic state. Its Fermi surface is in r²SCAN, PBEsol, LAK (the meta-GGA of Lebeda, Aschebrock and Kümmel), HSE06 and r²SCAN with spin–orbit coupling, all from that structure and any moments, with no further search. Spin–orbit coupling is left out unless it's named. The interpolated bands were cut into sheets at a row of energies, for a thermal mean at 295 K, and Chambers's formula was summed over the electrons' semiclassical orbits on them, without magnetic breakdown. Except in any section on phonons, the scattering isn't calculated. Every state is assumed to have either the same mean free path λ or the same relaxation time, whose size then cancels from the weak-field Hall coefficient.", "definitions": "The Hall tensor R is that of E = (R B) × J, and is negative for electrons. Its mean is a third of its trace. The Hall density is 1/|eR|, from that mean, and counts the carriers only for a single round pocket. ρλ is the resistivity times an equal path, and its mean is that of the mean conductivity. The Hall mobility is the size of the mean R over the mean resistivity, so in an anisotropic metal it mixes directions. It's left out where the anisotropy is extreme, or puts it above the mobility for every choice of axes. The ballistic conductance is per area of the named plane. x lies along a, y in the plane of a and b, and z at right angles to both.", "tests": "Our tests, as shares of a Hall tensor's largest component (or of 0.5e-10 m³/C, if that is more), for assumed scattering: in the main method, finer meshes and sheets moved about 4,000 metals' tensors at 0 K by a median 0.3%, about one in 100 by over 10%, and the worst by 56%. Our own sum over the triangles stands in for the orbits where the usual sheets failed, where ρλ differs over tenfold between directions, or where the tensors at 0 and 295 K lie very far apart. In PBEsol, VASP with BoltzTraP2 repeated 131 cells of up to 8 atoms within a median 2.5% for equal paths and 5% for equal times, though a tenth were over about 20% off, and the worst 73%. The finer settings moved the mean transverse magnetoresistance at 100 T nm by a median 0.3% of itself and up to 20%, where it's over 0.001%. HSE06's k-mesh is twice as coarse as the others', and neither it nor the phonons' meshes were tested.", "lab_check": "Our Hall coefficients missed their lab check, which was fixed beforehand for equal paths. In 15 nonmagnetic compounds at room temperature, two of them silicides and none an aluminide, the main method's differed from the measured ones by a median 59%, with one sign wrong, and 5 of 14 elements' signs were wrong too. For equal times the compounds' differed by 57%, with no sign wrong. With the phonons' own scattering they differed by 39%, with no sign wrong, in the 14 that gave a value. Most of the measurements are of films or were read off figures, and three doubtful ones were left out. Other studies of three of our worst misses, which we looked for only afterwards, differ from those used by up to tenfold and lie nearer to ours, so these figures may overstate our errors up to twofold.", "series": ["Crystals in P-62m with 1+2 Pt, 3 Sn and 3 X in the primitive cell: Hall coefficients", "Crystals in P-62m with 3 Lu, 3 Sn and 1+2 X in the primitive cell: Hall coefficients"], "doubts": ["Some of these results are doubtful; see the notes after them."], "with_the_phonons'_scattering": "Its phonons weren't calculated, so its stability is unchecked too.", "Hall_coefficient_at_295_K_for_assumed_scattering_1e-10_m3_C": {"r²SCAN": {"equal_mean_free_paths": {"field along a": 3.48, "field along c": 28.1, "mean": 11.7}, "equal_relaxation_times": {"field along a": 4.14, "field along c": 36.8, "mean": 15.0}}, "PBEsol": {"equal_mean_free_paths": {"field along a": 3.15, "field along c": 25.5, "mean": 10.6}, "equal_relaxation_times": {"field along a": 3.94, "field along c": 33.0, "mean": 13.6}}, "LAK": {"equal_mean_free_paths": {"field along a": 3.83, "field along c": 29.3, "mean": 12.3}, "equal_relaxation_times": {"field along a": 4.21, "field along c": 38.4, "mean": 15.6}}, "HSE06": {"equal_mean_free_paths": {"field along a": 3.62, "field along c": 29.9, "mean": 12.4}, "equal_relaxation_times": {"field along a": 4.08, "field along c": 38.0, "mean": 15.4}}, "r²SCAN with spin–orbit coupling": {"equal_mean_free_paths": {"field along a": 3.87, "field along c": 30.2, "mean": 12.6}, "equal_relaxation_times": {"field along a": 4.64, "field along c": 37.6, "mean": 15.6}}}, "its_mean_for_equal_paths": {"sign": "All 5 methods with a value have it positive, though they share that assumption.", "range_across_methods_1e-10_m3_C": 2.0, "as_percent_of_their_mean_size": 17.0}, "from_that_mean": {"r²SCAN": {"sign": "as of holes", "Hall_density_1e22_per_cm3": 0.535, "Hall_density_per_atom": 0.111, "Hall_mobility_for_each_nm_of_path_cm2_V_s": 4.44}, "PBEsol": {"sign": "as of holes", "Hall_density_1e22_per_cm3": 0.588, "Hall_density_per_atom": 0.122, "Hall_mobility_for_each_nm_of_path_cm2_V_s": 4.16}, "LAK": {"sign": "as of holes", "Hall_density_1e22_per_cm3": 0.507, "Hall_density_per_atom": 0.106, "Hall_mobility_for_each_nm_of_path_cm2_V_s": 4.63}, "HSE06": {"sign": "as of holes", "Hall_density_1e22_per_cm3": 0.504, "Hall_density_per_atom": 0.105, "Hall_mobility_for_each_nm_of_path_cm2_V_s": 4.63}, "r²SCAN with spin–orbit coupling": {"sign": "as of holes", "Hall_density_1e22_per_cm3": 0.494, "Hall_density_per_atom": 0.103, "Hall_mobility_for_each_nm_of_path_cm2_V_s": 4.67}}, "by_band_in_r²SCAN_for_equal_paths": {"about": "The bands near the Fermi level, upwards in energy, but for those with next to no part. Two that a screw axis sticks together on a face of the zone count as one.", "bands": [{"percent_of_the_conductivity": 0.0, "part_of_the_mean_Hall_coefficient_1e-10_m3_C": 0.018}, {"percent_of_the_conductivity": 11.5, "part_of_the_mean_Hall_coefficient_1e-10_m3_C": 5.53}, {"percent_of_the_conductivity": 27.6, "part_of_the_mean_Hall_coefficient_1e-10_m3_C": 5.64}, {"percent_of_the_conductivity": 29.9, "part_of_the_mean_Hall_coefficient_1e-10_m3_C": 0.057}, {"percent_of_the_conductivity": 31.0, "part_of_the_mean_Hall_coefficient_1e-10_m3_C": 0.43}]}, "magnetoresistance": {"about": "The rise of the resistivity in a field, in % and to no finer than 0.001, for equal paths. It depends only on the field times the path. A mean is over fields and currents along x, y and z. These values have no lab check.", "transverse_mean": {"r²SCAN": {"100 T nm": 0.33, "1000 T nm": 14.0}, "PBEsol": {"100 T nm": 0.41, "1000 T nm": 16.0}, "LAK": {"100 T nm": 0.3, "1000 T nm": 13.0}, "HSE06": {"100 T nm": 0.32, "1000 T nm": 14.0}, "r²SCAN with spin–orbit coupling": {"100 T nm": 0.43, "1000 T nm": 15.0}}, "longitudinal_mean": {"r²SCAN": {"100 T nm": 0.12, "1000 T nm": 4.1}, "PBEsol": {"100 T nm": 0.15, "1000 T nm": 4.9}, "LAK": {"100 T nm": 0.1, "1000 T nm": 3.4}, "HSE06": {"100 T nm": 0.11, "1000 T nm": 3.8}, "r²SCAN with spin–orbit coupling": {"100 T nm": 0.14, "1000 T nm": 4.0}}, "in_r²SCAN_at_100_T_nm": {"field along x": {"current along x": 0.18, "current along y": 0.64, "current along z": 0.037}, "field along y": {"current along x": 0.64, "current along y": 0.18, "current along z": 0.037}, "field along z": {"current along x": 0.32, "current along y": 0.32, "current along z": 0.005}}}, "Fermi_surface": {"r²SCAN": {"rho_lambda_1e-16_ohm_m2": {"along a": 47.1, "along c": 14.0, "mean": 26.3}, "mean_speed_1e5_m_s": 5.77, "ballistic_conductance_1e15_S_m2": {"(0001)": 0.406, "(10-10)": 0.19, "(11-20)": 0.183, "(10-11)": 0.377}}, "PBEsol": {"rho_lambda_1e-16_ohm_m2": {"along a": 42.8, "along c": 14.1, "mean": 25.5}, "mean_speed_1e5_m_s": 5.28, "ballistic_conductance_1e15_S_m2": {"(0001)": 0.408, "(10-10)": 0.205, "(11-20)": 0.199, "(10-11)": 0.381}}, "LAK": {"rho_lambda_1e-16_ohm_m2": {"along a": 49.4, "along c": 13.8, "mean": 26.6}, "mean_speed_1e5_m_s": 6.07, "ballistic_conductance_1e15_S_m2": {"(0001)": 0.406, "(10-10)": 0.181, "(11-20)": 0.175, "(10-11)": 0.377}}, "HSE06": {"rho_lambda_1e-16_ohm_m2": {"along a": 49.3, "along c": 14.0, "mean": 26.7}, "mean_speed_1e5_m_s": 6.54, "ballistic_conductance_1e15_S_m2": {"(0001)": 0.402, "(10-10)": 0.182, "(11-20)": 0.176, "(10-11)": 0.375}}, "r²SCAN with spin–orbit coupling": {"rho_lambda_1e-16_ohm_m2": {"along a": 51.2, "along c": 14.0, "mean": 27.1}, "mean_speed_1e5_m_s": 5.57, "ballistic_conductance_1e15_S_m2": {"(0001)": 0.405, "(10-10)": 0.173, "(11-20)": 0.169, "(10-11)": 0.371}}}, "at_0_K": {"Hall_coefficient_1e-10_m3_C": {"r²SCAN": {"equal_mean_free_paths": {"field along a": 3.65, "field along c": 27.9, "mean": 11.7}, "equal_relaxation_times": {"field along a": 4.18, "field along c": 37.1, "mean": 15.1}}}, "largest_change_of_a_component_with_finer_meshes_and_sheets_in_r²SCAN": {"equal_mean_free_paths": {"1e-10_m3_C": 0.06, "percent_of_the_largest_component": 0.2}, "equal_relaxation_times": {"1e-10_m3_C": 0.067, "percent_of_the_largest_component": 0.2}}}, "copper_calculated_likewise": {"Hall_coefficient_at_295_K_1e-10_m3_C": {"with_the_phonons'_scattering": {"r²SCAN": -0.399, "PBEsol": -0.389, "RPBE": -0.477}, "equal_mean_free_paths": {"r²SCAN": -0.357, "PBEsol": -0.358, "LAK": -0.35, "HSE06": -0.375}, "equal_relaxation_times": {"r²SCAN": -0.452, "PBEsol": -0.453, "LAK": -0.444, "HSE06": -0.472}}, "transverse_magnetoresistance_at_100_T_nm_percent": {"r²SCAN": 0.027, "PBEsol": 0.027, "LAK": 0.027, "HSE06": 0.028}}, "structure_in_r²SCAN": {"conventional_cell": {"lengths_A": [7.4018, 7.4018, 3.9459], "angles_deg": [90.0, 90.0, 120.0]}, "primitive_vectors_A": [[7.4018, 0.0, 0.0], [-3.7009, 6.4101, 0.0], [0.0, 0.0, 3.9459]], "fractional_sites": [["Lu", 0.4034, 0.0, 0.0], ["Lu", 0.0, 0.4034, 0.0], ["Lu", 0.5966, 0.5966, 0.0], ["Pt", 0.0, 0.0, 0.0], ["Pt", 0.3333, 0.6667, 0.5], ["Pt", 0.6667, 0.3333, 0.5], ["Sn", 0.7386, 0.0, 0.5], ["Sn", 0.0, 0.7386, 0.5], ["Sn", 0.2614, 0.2614, 0.5]]}, "notes_on_the_results": {"doubts": ["In HSE06 the program warned of a possible lower state, with a gap or unpaired spins, though true metals can get that warning too. None was searched for.", "In r²SCAN its ρλ differs 3.4-fold between directions, so a polycrystal's Hall coefficient can lie far from this mean."]}, "run_times": ["r²SCAN relaxation of the crystal, with a search for lower electronic states, in our DFT code (9 atoms): 261 s on 32 vCPUs (Intel Xeon).", "r²SCAN Fermi sheets at 295 K, with their orbits in a magnetic field, in our DFT code (9 atoms): 190 s on 16 vCPUs (Intel Xeon).", "r²SCAN Fermi sheets at 0 K, with their orbits in a magnetic field, in our DFT code, 2 runs (9 atoms): 44 to 118 s each on 16 vCPUs (AMD EPYC 9755, Intel Xeon).", "PBEsol Fermi sheets at 295 K, with their orbits in a magnetic field, in our DFT code (9 atoms): 71 s on 16 vCPUs (AMD EPYC).", "LAK Fermi sheets at 295 K, with their orbits in a magnetic field, in our DFT code (9 atoms): 78 s on 16 vCPUs (AMD EPYC).", "HSE06 Fermi sheets at 295 K, with their orbits in a magnetic field, in our DFT code (9 atoms): 148 s on 16 vCPUs (AMD EPYC).", "r²SCAN with spin–orbit coupling Fermi sheets at 295 K, with their orbits in a magnetic field, in our DFT code (9 atoms): 135 s on 16 vCPUs (AMD EPYC)."]}